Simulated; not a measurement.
{"formula": "Fe3Pd4Au", "space_group": "Pmma", "property": "plasma frequency and Fermi velocity", "method": {"name": "r²SCAN", "program": "The DFT code and BoltzTraP2 26.3.1", "known_error": "In our tests on 28 metals, its plasma frequencies missed the measured ones by 13% in the median and were mostly too high, most of all in the magnets Fe and FeSn, at 1.7 and 2.6 times the measured."}, "notes": ["BoltzTraP2 interpolated the bands from 1044 irreducible k-points. The sums over the Fermi surface are at 300 K, without spin–orbit coupling. The plasma frequency is Drude's, unscreened. All electrons are taken to have one mean free path λ, which isn't calculated. Correlations that make electrons heavier are left out.", "These are the figures of the magnetic order that is given, and can change much with that order.", "The remaining notes are on the crystal's structure and ground state.", "r²SCAN puts the magnetic metals Cr, Fe and Co too low in energy beside many of their compounds, so one that has been made can seem unstable, most of all where that element is among its competing phases.", "r²SCAN can give a metal moments that are too large, or that the real one lacks, and can choose the wrong order."], "structure": {"cell": {"a": 8.913, "b": 5.554, "c": 4.657}, "sites": [["Fe", "2a", 0, 0, 0], ["Fe", "2e", 0.25, 0, 0.3429], ["Fe", "2f", 0.25, 0.5, 0.3497], ["Pd", "4h", 0, 0.2424, 0.5], ["Pd", "4k", 0.25, 0.2444, 0.8499], ["Au", "2b", 0, 0.5, 0]], "relaxed_in": "r²SCAN", "starting_structure": "a calculated one from the Alexandria database"}, "values": {"plasma_frequency_eV": 4.86, "rms_fermi_velocity_1e5_m_per_s": 5.05, "resistivity_times_mean_free_path_1e-16_ohm_m2": 14.5, "lowest_plasma_frequency_eV": 4.69, "highest_plasma_frequency_eV": 5.02, "resistivity_times_mean_free_path_along_best_axis_1e-16_ohm_m2": 12.4, "resistivity_times_mean_free_path_along_worst_axis_1e-16_ohm_m2": 16.8, "spin_polarisation_of_current_percent": 74}, "ground_state": {"method": "r²SCAN", "program": "dft", "energy_above_hull_meV_per_atom": 48, "magnetic_order": "ferromagnetic"}, "notes_on_the_results": {"notes": ["The plasma frequency is 5.02 eV along a, 4.86 along c and 4.69 along b, with a root mean square of 4.86.", "The resistivity times λ is 12.4 × 10⁻¹⁶ Ω m² along a, 14.9 along c and 16.8 along b, with a harmonic mean of 14.5.", "The mean plasma frequency is 4.53 eV for the majority spin and 1.75 eV for the minority spin, which add in squares. In these sums the two spins have 0.12 and 0.39 states per eV and atom, with root-mean-square velocities of 9.61 and 2.08 × 10⁵ m/s. With one relaxation time, the current's spin polarisation is 74%, in favour of the majority spin."]}, "run_times": {"this_property": ["r²SCAN single point with band energies, 15 runs (16 atoms, 392 k-points, spin-polarised): from 38 s (bands at 69 k-points) to 2.6 min (bands at 196 k-points) on 16 vCPUs, summing to 25 min.", "BoltzTraP2, band interpolation and Boltzmann transport, 4 runs (16 atoms): from 34 s (24 bands, 165 irreducible k-points) to 49 s (24 bands, 1,044 irreducible k-points) on 4 vCPUs (AMD EPYC), summing to 2.7 min.", "Together these used 6.9 vCPU-hours."]}}